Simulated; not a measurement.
{"material": "amorphous SiO₂/largely crystalline HfO₂ with an oxide layer of 75% Ge and 25% Pm", "family": "dipole layers between amorphous silica and largely crystalline hafnia", "design": {"dopant": "Ge", "codopant": "Pm", "share": 25}, "added_cations_1e14_per_cm2": {"Ge": 5.44, "Pm": 1.81}, "method": "Learned potentials made this structure. NEP89 quenched the two films, and PET-MAD relaxed them, and then, with every mass set to 25 u, melted the middle of the stack at 5000 K, held it at 3200 K for 4.5 ps, cooled it to 1400 K in 9 ps and then to 100 K, and relaxed it. r²SCAN in our DFT code at 500 eV (PAW, Γ point, dipole correction) then relaxed it for up to 12 steps, towards 0.12 eV/Å. Atoms tagged 0 stayed where the potentials put them, and those tagged 2 moved as one body. The undoped stacks' and crystalline oxides' values were calculated beforehand in our DFT code, with the same PAW files. A threshold shift is the vacuum step of a blank, which is the same stack with a layer of HfO₂, less this stack's. The learned potential is poor for open 4f shells, so it melted La in place of Pm, and only the DFT relaxation tells the two apart. There Pm is trivalent, with its 4f electrons held in the core, so their levels are left out of the gap.", "check_against_measurements": "This method missed its check: for six elements, differences between mean shifts were 0.32 V off, where 0.25 was allowed and predicting no change gives 0.44. That supports a large change's direction, and not its size. The other quantities are unchecked. No measured shift was compared for Ge. No measured shift was compared for Pm.", "limits": "There is no silicon channel, gate metal or fixed charge, and the layer was put at the interface by hand. The potentials have no explicit long-range electrostatics. PET-MAD's energies favour large dipoles more than r²SCAN's do, so it probably exaggerates differences between layers. The slab's free faces can set its gap. The melt's height is fixed by an assumed volume for each oxide, which the added thickness mostly repeats.", "note": "This is one small glass. Its step scatters from glass to glass by 0.6 to 1.2 V, depending on the layer, so only the mean of many is a prediction. A state's shares are as our DFT code divides it among the atoms, and another division would give other shares.", "caution": "Some of these results are doubtful; see the notes after them.", "zero_of_the_shifts": "The blank only adds HfO₂ to HfO₂, which should shift nothing, yet its vacuum step lies 0.26 ± 0.05 V from that of the stack with no layer, for an unknown cause. So the zero of these shifts is unsure by about that much, and those from the blank were mostly more negative than the measured ones. This layer's mean shift is negative from the blank and positive from the stack with no layer, so the calculation doesn't show which way it moves a threshold.", "threshold_shift_of_all_cells_V": {"mean": -0.128, "standard_error": 0.075, "cells": 126, "mean_from_the_stack_with_no_layer": 0.147}, "r2SCAN": {"vacuum_step_hafnia_less_silica_eV": -1.615, "slab_gap_eV": 4.318, "highest_filled_state_shares": {"O": 0.95, "Si": 0.0, "Hf": 0.05, "Ge": 0.0, "Pm": 0.0}, "lowest_empty_state_shares": {"O": 0.56, "Si": 0.02, "Hf": 0.21, "Ge": 0.19, "Pm": 0.02}, "threshold_shift_V": 0.09, "largest_force_left_eV_per_angstrom": 0.102, "dopants": {"Ge": {"effective_coordination_number": 4.06, "oxygen_bond_angstrom": 1.767, "share_of_its_oxygens_on_Si": 0.29, "share_of_its_oxygens_on_Hf": 0.58}, "Pm": {"effective_coordination_number": 3.78, "oxygen_bond_angstrom": 2.28, "share_of_its_oxygens_on_Si": 0.33, "share_of_its_oxygens_on_Hf": 0.22}}, "Si_O_Si_bridges": 42, "oxygens_on_one_Si": 12, "O_O_bonds": 0}, "structure_from_the_learned_potentials": {"cell_angstrom": [10.5, 10.5, 29.0], "elements": "O Si Si O O O Si O O O O Si O Si Si O Si Si O O O Si Si O O O O O O O O O Si O O O Si Si O O O Si O O O O Si O Si O Si O O O O Si O O Si Si O O Si Si O O Si O Si O O O Hf O O Hf O O Hf O O O Hf Hf Hf O O Hf O O Hf O O Hf O O O Hf O O O O O O Hf Hf O O O O O O O O O O O Hf Hf O O O O O O Hf Hf O O Hf O O Hf Hf Hf O O O O Hf O Hf Hf Hf O Ge O O O Ge Pm O Ge O O Ge O O O Ge O Ge O O Pm O O", "tags": "11011110011110101111101110110111100101000000001100000110011111001001000012212211222112212211122211111112211121121222122111212212221122222111122111111111111111111111111", "positions_angstrom": [[3.214, 9.18, 9.82], [1.977, 8.272, 9.263], [0.545, 3.571, 8.692], [1.294, 2.348, 9.378], [0.064, 4.508, 9.877], [0.559, 2.458, 12.017], [4.588, 9.083, 13.332], [4.433, 6.752, 5.105], [5.133, 9.379, 5.601], [0.13, 8.29, 13.224], [4.842, 5.485, 9.328], [9.53, 5.432, 10.642], [7.312, 6.584, 20.163], [8.955, 9.348, 6.741], [7.238, 8.889, 14.795], [5.259, 4.156, 5.161], [0.748, 7.601, 11.863], [8.828, 0.155, 16.536], [2.288, 7.206, 12.148], [4.031, 10.187, 12.338], [8.627, 4.458, 11.629], [8.358, 6.497, 7.995], [2.844, 6.884, 13.645], [2.791, 0.511, 15.357], [4.933, 0.658, 10.185], [4.256, 7.725, 7.542], [8.89, 6.439, 9.542], [0.775, 8.328, 10.406], [6.817, 6.023, 7.918], [5.244, 7.942, 12.41], [5.708, 9.51, 14.504], [0.32, 8.293, 16.144], [6.213, 0.445, 9.19], [9.848, 2.943, 7.717], [9.446, 10.3, 7.955], [3.963, 5.782, 13.57], [4.066, 5.213, 5.539], [3.574, 10.445, 10.785], [5.896, 3.523, 7.571], [5.955, 1.586, 5.645], [10.474, 4.151, 5.428], [6.244, 3.152, 6.025], [1.408, 8.662, 7.778], [2.59, 8.597, 5.537], [10.284, 9.016, 5.816], [8.441, 7.936, 7.315], [7.004, 4.529, 11.336], [9.871, 0.781, 10.311], [6.064, 0.06, 6.259], [7.864, 3.404, 5.838], [1.165, 8.214, 6.245], [2.559, 4.74, 5.091], [1.379, 4.453, 7.594], [7.481, 1.524, 8.981], [1.529, 6.3, 14.466], [1.242, 4.994, 6.042], [0.971, 6.608, 6.074], [2.53, 6.735, 9.151], [0.8, 1.551, 10.726], [8.673, 0.381, 9.277], [7.389, 9.835, 9.698], [6.974, 4.052, 9.801], [9.262, 3.897, 6.503], [3.867, 6.323, 8.332], [3.369, 8.375, 14.171], [5.434, 0.229, 7.759], [4.122, 8.143, 5.944], [2.137, 0.652, 10.962], [6.134, 4.733, 8.632], [9.126, 5.378, 7.145], [7.634, 10.082, 6.102], [3.843, 5.244, 7.138], [3.793, 2.524, 18.642], [5.632, 7.751, 22.092], [5.631, 10.474, 21.899], [9.378, 5.23, 19.484], [9.131, 7.75, 22.091], [7.383, 5.264, 23.854], [7.348, 7.936, 18.514], [6.782, 5.693, 13.967], [9.134, 10.474, 21.899], [0.381, 2.824, 23.904], [9.132, 3.972, 23.48], [7.479, 5.764, 15.858], [7.215, 2.467, 18.458], [3.881, 5.265, 23.854], [9.13, 2.5, 22.091], [4.882, 4.043, 13.949], [3.881, 8.073, 23.906], [7.381, 2.823, 23.909], [9.124, 0.046, 19.787], [7.498, 9.231, 20.048], [5.409, 4.942, 15.775], [9.133, 9.221, 23.482], [0.382, 8.073, 23.905], [0.382, 0.015, 23.856], [1.697, 6.283, 17.992], [2.33, 5.422, 19.678], [5.501, 3.266, 19.442], [7.659, 3.849, 16.675], [9.122, 6.75, 18.123], [7.127, 7.825, 16.053], [0.124, 9.19, 19.585], [0.38, 5.265, 23.854], [2.132, 3.971, 23.48], [0.611, 7.838, 18.06], [5.52, 8.86, 18.463], [3.801, 2.745, 16.712], [7.381, 0.014, 23.856], [1.79, 1.446, 18.248], [1.064, 2.964, 16.039], [9.133, 5.224, 21.896], [2.533, 3.515, 19.75], [2.132, 10.474, 21.899], [5.632, 5.225, 21.898], [5.632, 2.5, 22.093], [7.701, 4.156, 19.464], [5.632, 3.971, 23.481], [7.381, 6.636, 22.38], [10.452, 3.907, 18.447], [4.04, 4.909, 18.308], [4.023, 6.354, 20.307], [2.132, 2.499, 22.091], [0.315, 1.119, 20.36], [3.882, 2.824, 23.907], [3.881, 1.384, 22.382], [5.75, 5.229, 19.763], [7.382, 8.073, 23.908], [2.131, 5.225, 21.897], [2.132, 9.221, 23.481], [0.454, 6.313, 20.244], [3.791, 0.799, 20.075], [0.381, 6.635, 22.379], [5.632, 9.221, 23.482], [0.38, 1.385, 22.381], [2.131, 7.751, 22.089], [3.882, 0.015, 23.857], [3.022, 3.196, 14.106], [6.008, 2.509, 14.63], [1.839, 10.493, 19.732], [8.555, 9.64, 17.798], [7.381, 1.385, 22.382], [3.881, 6.636, 22.38], [5.74, 10.377, 19.763], [8.411, 9.926, 15.134], [4.606, 5.881, 16.993], [6.83, 6.168, 11.271], [9.164, 1.732, 18.553], [7.726, 8.161, 13.431], [2.642, 2.203, 15.536], [0.291, 3.841, 13.7], [6.268, 6.168, 17.83], [0.075, 7.328, 14.74], [2.29, 9.097, 18.335], [7.31, 1.242, 20.188], [7.554, 2.609, 15.326], [5.89, 3.826, 12.218], [5.578, 1.12, 18.198], [9.342, 6.087, 15.015], [0.283, 2.284, 17.616], [7.628, 1.309, 16.555], [6.63, 6.967, 12.76], [10.368, 6.23, 11.772], [8.91, 2.883, 14.344], [3.87, 9.489, 16.629], [10.275, 0.828, 16.527], [3.849, 7.258, 16.435]]}, "structure_after_r2SCAN": {"cell_angstrom": [10.5, 10.5, 29.0], "elements": "O Si Si O O O Si O O O O Si O Si Si O Si Si O O O Si Si O O O O O O O O O Si O O O Si Si O O O Si O O O O Si O Si O Si O O O O Si O O Si Si O O Si Si O O Si O Si O O O Hf O O Hf O O Hf O O O Hf Hf Hf O O Hf O O Hf O O Hf O O O Hf O O O O O O Hf Hf O O O O O O O O O O O Hf Hf O O O O O O Hf Hf O O Hf O O Hf Hf Hf O O O O Hf O Hf Hf Hf O Ge O O O Ge Pm O Ge O O Ge O O O Ge O Ge O O Pm O O", "tags": "11011110011110101111101110110111100101000000001100000110011111001001000012212211222112212211122211111112211121121222122111212212221122222111122111111111111111111111111", "positions_angstrom": [[3.231, 9.217, 9.809], [2.001, 8.294, 9.253], [0.545, 3.571, 8.692], [1.302, 2.361, 9.386], [0.059, 4.514, 9.864], [0.575, 2.516, 12.015], [4.616, 9.182, 13.314], [4.433, 6.752, 5.105], [5.133, 9.379, 5.601], [0.163, 8.338, 13.173], [4.838, 5.478, 9.325], [9.565, 5.47, 10.636], [7.38, 6.761, 20.1], [8.955, 9.348, 6.741], [7.298, 9.009, 14.722], [5.259, 4.156, 5.161], [0.798, 7.636, 11.832], [8.896, 0.288, 16.457], [2.345, 7.276, 12.128], [4.057, 10.283, 12.322], [8.632, 4.551, 11.633], [8.358, 6.497, 7.995], [2.902, 6.968, 13.628], [2.947, 0.616, 15.398], [4.936, 0.71, 10.162], [4.256, 7.725, 7.542], [8.915, 6.472, 9.536], [0.794, 8.361, 10.383], [6.817, 6.023, 7.918], [5.268, 8.043, 12.389], [5.742, 9.6, 14.491], [0.341, 8.404, 16.068], [6.22, 0.466, 9.18], [9.848, 2.943, 7.717], [9.446, 10.3, 7.955], [4.03, 5.874, 13.567], [4.066, 5.213, 5.539], [3.577, 10.494, 10.767], [5.896, 3.523, 7.571], [5.955, 1.586, 5.645], [10.474, 4.151, 5.428], [6.244, 3.152, 6.025], [1.408, 8.662, 7.778], [2.59, 8.597, 5.537], [10.284, 9.016, 5.816], [8.441, 7.936, 7.315], [7.016, 4.608, 11.321], [9.861, 0.82, 10.313], [6.064, 0.06, 6.259], [7.864, 3.404, 5.838], [1.165, 8.214, 6.245], [2.559, 4.74, 5.091], [1.379, 4.453, 7.594], [7.484, 1.543, 8.945], [1.59, 6.363, 14.44], [1.242, 4.994, 6.042], [0.971, 6.608, 6.074], [2.542, 6.751, 9.16], [0.796, 1.583, 10.74], [8.675, 0.406, 9.269], [7.391, 9.867, 9.705], [6.991, 4.078, 9.803], [9.262, 3.897, 6.503], [3.867, 6.323, 8.332], [3.397, 8.474, 14.147], [5.434, 0.229, 7.759], [4.122, 8.143, 5.944], [2.126, 0.667, 10.967], [6.134, 4.733, 8.632], [9.126, 5.378, 7.145], [7.634, 10.082, 6.102], [3.843, 5.244, 7.138], [3.862, 2.725, 18.563], [5.705, 7.925, 22.027], [5.704, 10.648, 21.833], [9.457, 5.402, 19.404], [9.204, 7.925, 22.025], [7.456, 5.439, 23.788], [7.419, 8.106, 18.444], [6.861, 5.816, 13.918], [9.207, 10.648, 21.834], [0.454, 2.998, 23.838], [9.205, 4.146, 23.415], [7.552, 5.896, 15.79], [7.292, 2.646, 18.401], [3.954, 5.439, 23.788], [9.203, 2.674, 22.025], [4.904, 4.112, 13.932], [3.954, 8.247, 23.84], [7.454, 2.997, 23.843], [9.201, 0.211, 19.721], [7.555, 9.405, 19.97], [5.492, 5.059, 15.727], [9.206, 9.395, 23.417], [0.455, 8.247, 23.84], [0.456, 0.19, 23.79], [1.771, 6.472, 17.935], [2.405, 5.599, 19.62], [5.579, 3.44, 19.392], [7.734, 3.988, 16.626], [9.192, 6.925, 18.069], [7.22, 7.948, 15.981], [0.212, 9.377, 19.51], [0.454, 5.44, 23.788], [2.205, 4.145, 23.414], [0.681, 8.02, 17.988], [5.598, 9.07, 18.338], [3.82, 3.003, 16.633], [7.454, 0.188, 23.79], [1.854, 1.643, 18.179], [1.115, 3.073, 15.93], [9.206, 5.399, 21.83], [2.602, 3.695, 19.69], [2.206, 10.648, 21.833], [5.705, 5.399, 21.832], [5.705, 2.674, 22.028], [7.774, 4.338, 19.397], [5.705, 4.146, 23.415], [7.454, 6.81, 22.314], [10.514, 4.085, 18.34], [4.119, 5.07, 18.27], [4.096, 6.55, 20.241], [2.205, 2.673, 22.025], [0.39, 1.286, 20.297], [3.955, 2.998, 23.841], [3.954, 1.559, 22.316], [5.828, 5.4, 19.707], [7.455, 8.247, 23.842], [2.204, 5.399, 21.832], [2.205, 9.395, 23.416], [0.522, 6.483, 20.182], [3.862, 0.991, 20.014], [0.454, 6.809, 22.314], [5.706, 9.395, 23.417], [0.453, 1.559, 22.315], [2.204, 7.925, 22.024], [3.955, 0.189, 23.791], [3.037, 3.251, 14.023], [6.088, 2.633, 14.616], [1.917, 10.684, 19.644], [8.64, 9.783, 17.728], [7.454, 1.559, 22.316], [3.954, 6.81, 22.314], [5.801, 10.564, 19.681], [8.45, 10.07, 15.06], [4.686, 6.005, 16.929], [6.816, 6.244, 11.222], [9.244, 1.902, 18.502], [7.761, 8.288, 13.348], [2.709, 2.298, 15.496], [0.395, 3.893, 13.691], [6.331, 6.337, 17.772], [0.138, 7.396, 14.688], [2.372, 9.302, 18.22], [7.377, 1.409, 20.119], [7.648, 2.746, 15.277], [5.9, 3.915, 12.209], [5.63, 1.314, 18.126], [9.418, 6.156, 14.964], [0.332, 2.444, 17.531], [7.706, 1.448, 16.51], [6.664, 7.072, 12.702], [10.459, 6.235, 11.753], [9.014, 3.003, 14.322], [3.973, 9.535, 16.596], [10.341, 0.96, 16.475], [3.908, 7.356, 16.345]]}, "notes_on_the_results": {"known_limit": "Where our DFT code holds a lanthanide's 4f shell in the core, it uses pslibrary's PAW files with an added f projector. That projector was set by agreement with VASP, so a repeat in VASP isn't wholly independent. "}, "run_times": ["melt and quench of 2 cells with the learned potential PET-MAD, 64 runs (167 atoms): 2,065 to 4,726 s each on 4 vCPUs (AMD EPYC, Intel Xeon).", "r²SCAN relaxation in our DFT code, 127 runs (167 atoms): 105 to 1,175 s each on 16 vCPUs (AMD EPYC, Intel Xeon).", "HSE06 single point in our DFT code, 4 runs (167 atoms): 451 to 855 s each on 16 vCPUs (AMD EPYC)."]}